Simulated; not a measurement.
{"formula": "U3Ta2NbC6", "space_group": "C2/m", "property": "electric field gradients and quadrupole couplings", "method": {"name": "r²SCAN", "program": "dft", "known_error": "In our tests on 74 crystals, none a known magnet or with a U, 83 quadrupole couplings lay typically 10% from the measured ones, but small ones can be far off, and in four salts with nearly degenerate d orbitals Fe's Mössbauer splittings were mostly 1.6 to 3 times too large."}, "notes": ["The gradients are for atoms at rest. Vzz is the tensor's principal value of largest size. A coupling is the size of eQVzz/h, for the isotope's tabulated quadrupole moment Q (Stone, IAEA, INDC(NDS)-0833, 2021). A site's number counts its element's sites in the structure's order.", "Spin–orbit coupling is left out, which can move the gradients at and beside U and Ta. In our tests it moved some heavy elements' by next to nothing, and Bi's in Bi₂Se₃ by over half.", "The gradients are those of the magnetic state, whose order, uneven filling of the orbitals or slight distortion can give a site a gradient or an asymmetry that the structure's symmetry forbids. Where it makes a site's atoms differ, the largest is given. An NQR line leaves out the hyperfine field of that order, which would split it.", "The remaining notes are on the crystal's structure and ground state.", "A partly filled 5f shell has several states in r²SCAN, and a calculation can end in one that is up to 0.1 eV per atom above the lowest, with another gap and another ranking of the magnetic orders. In our tests, r²SCAN's volumes for metals with moments on uranium ran from 4% too small to 7% too large. In our tests against measurement, r²SCAN bound uranium's carbides too weakly, by 0.05 to 0.3 eV per atom, and most where they have least carbon.", "DFT can miss strong correlation in the 5f bands of uranium, so the real states at the Fermi level may be quite different.", "r²SCAN can give a metal moments that are too large, or that the real one lacks, and can choose the wrong order."], "caution": "Some of these results are doubtful; see the notes after them.", "structure": {"cell": {"a": 5.63, "b": 9.75, "c": 5.972, "beta": 108.32}, "sites": [["U", "2a", 0, 0, 0], ["U", "4g", 0, 0.3341, 0], ["Ta", "4h", 0, 0.1668, 0.5], ["Nb", "2d", 0, 0.5, 0.5], ["C", "4i", 0.2381, 0, 0.7219], ["C", "8j", 0.2422, 0.332, 0.7227]], "relaxed_in": "r²SCAN", "starting_structure": "a calculated one from the Alexandria database"}, "values": {"sites": {"U1": {"Vzz_1e21_V_per_m2": null}, "U2": {"Vzz_1e21_V_per_m2": null}, "Ta": {"Vzz_1e21_V_per_m2": -9.69, "asymmetry": 0.02, "isotope": "181Ta", "quadrupole_coupling_size_MHz": 743, "highest_NQR_line_MHz": 159}, "Nb": {"Vzz_1e21_V_per_m2": -4.29, "asymmetry": 0.01, "Vzz_axis": "at 56° to its shortest bond (to C)", "isotope": "93Nb", "quadrupole_coupling_size_MHz": 33.2, "highest_NQR_line_MHz": 5.53}, "C1": {"Vzz_1e21_V_per_m2": 0.19, "asymmetry": 0.33}, "C2": {"Vzz_1e21_V_per_m2": 0.19, "asymmetry": 0.32}}}, "ground_state": {"method": "r²SCAN", "program": "dft", "energy_above_hull_meV_per_atom": 0, "magnetic_order": "antiferromagnetic"}, "notes_on_the_results": {"notes": ["In 10²¹ V/m², Vzz comes out as −25.8 (asymmetry 0.17) at U1 and −25.8 (asymmetry 0.09) at U2. That isn't given as a value, since the f shell may be partly filled, and this calculation can't be relied on for which of its orbitals are filled.", "By Löwdin's projections, Nb's d orbitals hold 3.81 electrons, and dxy + dx²−y² − (dxz + dyz)/2 − dz² is −0.09, with z along the axis of Vzz. These counts move charge from anions to cations, so they compare only between sites with like neighbours, and to about 0.03 electron. A positive imbalance makes Vzz more positive, but uneven p orbitals, which aren't counted, often outweigh it.", "At Ta, C1 and C2, a coarser mesh of k-points may change the gradient by up to a quarter, or by 0.04 × 10²¹ V/m² where it is small.", "The remaining notes are on the crystal's structure and ground state.", "The ground state's moments on uranium are the spins alone, without the orbital moments that spin–orbit coupling brings. The real moments on uranium, and their order, may be quite different, and in many such metals they vanish."]}, "run_times": {"this_property": ["r²SCAN single point with electric field gradients, 2 runs (24 atoms, spin-polarised): 94 s (324 k-points) and 8.0 min (720 k-points) on 16 vCPUs.", "r²SCAN single point (24 atoms, 300 k-points, spin-polarised): 2.2 min on 16 vCPUs (AMD EPYC).", "Together these used 3.1 vCPU-hours."]}}